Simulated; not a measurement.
{"formula": "K2CrO4", "space_group": "Pnma", "property": "relaxed structure and ground state", "method": {"name": "r²SCAN+D4", "program": "dft", "in_general": "The crystal is relaxed with density functional theory in a plane-wave PAW code, using r²SCAN+D4, with spin. That is r²SCAN, a meta-GGA functional, with the D4 correction for dispersion forces. DFT starts from a learned potential's guess (PET-MAD or PET-OMat) where that lies near the starting structure, and from the starting structure too where the guess goes far. A few collinear magnetic orders are tried wherever a moment survives, and the relaxation keeps the starting symmetry unless such an order lowers it. All this is at 0 K, for perfectly ordered crystals, without zero-point energy, spin–orbit coupling or a Hubbard U. D4 adds an attraction between pairs of atoms, whose strength goes by their elements, their numbers of neighbours and their estimated charges, and a term for triples. For many elements the pairs' strength can change abruptly with the number of neighbours, which put steps of up to 40 meV per atom in the energies of their measured crystals as we scaled the cells. Such steps turned up with Be, Na, Mg, K, Ca, Cr, Mn, Fe, Co, Ni, Rb, Sr, Tc, Ru, Pd, In, Sn, Cs, Ba, Eu, Re, Os, Tl and Pb, though seldom with some of them. Smaller ones, of up to about 7 meV per atom, also turned up with some of the other elements, most often Mo and W."}, "notes": ["The dispersion term of r²SCAN+D4 can change abruptly with an atom's number of neighbours. As we scaled measured crystals' cells, this put steps of up to 12 meV per atom in the energies of some with K, and of up to 41 meV per atom in the energies of some with Cr. We didn't check this crystal or its elements' references for such a step. One could make its cell and energy wrong."], "structure": {"cell": {"a": 7.608, "b": 5.817, "c": 10.301}, "sites": [["K", "4c", 0.0148, 0.25, 0.1977], ["K", "4c", 0.3367, 0.25, 0.9134], ["Cr", "4c", 0.2705, 0.25, 0.5774], ["O", "4c", 0.2021, 0.25, 0.4259], ["O", "4c", 0.4854, 0.25, 0.5831], ["O", "8d", 0.1934, 0.0201, 0.6498]], "relaxed_in": "r²SCAN+D4", "starting_structure": "a measured one from the Crystallography Open Database", "before_relaxation": {"space_group": "Pnma", "cell": {"a": 7.663, "b": 5.922, "c": 10.388}, "sites": [["K", "4c", 0.0111, 0.25, 0.1998], ["K", "4c", 0.3346, 0.25, 0.9145], ["Cr", "4c", 0.271, 0.25, 0.5794], ["O", "4c", 0.1976, 0.25, 0.43], ["O", "4c", 0.4845, 0.25, 0.58], ["O", "8d", 0.1978, 0.0233, 0.6529]]}}, "values": {"volume_Å3_per_atom": 16.28, "density_g_per_cm3": 2.83, "formation_energy_eV_per_atom": -2.169, "band_gap_eV": 3.34, "least_direct_gap_eV": 3.34, "magnetic_order": "none"}, "measured": ["Measured at an unlisted temperature: a = 7.663 Å, b = 5.922 Å and c = 10.388 Å (McGinnety, Acta Crystallographica B, 1972; COD 9007570). The relaxed volume is 3.3% smaller. In the measured cell, the relaxed fractional coordinates put every atom within 0.06 Å of its measured place."], "notes_on_the_results": {"notes": ["Relaxed K₂CrO₄: space group Pnma, 28 atoms in the primitive cell, 16.28 Å³ per atom, 2.83 g/cm³", "Neighbours: K1 has 9 O at 2.70 to 3.14 Å. K2 has 10 O at 2.67 to 3.24 Å [1 more O at 3.58 Å]. Cr has 4 O at 1.64 Å [CrO₄ tetrahedron]. O1 has 1 Cr at 1.64 Å and 5 K at 2.70 to 3.24 Å. O2 has 1 Cr at 1.64 Å and 4 K (1 at 2.67, 1 at 2.90 and 2 at 3.14 Å). O3 has 1 Cr at 1.64 Å and 5 K at 2.73 to 3.22 Å. The shortest K–Cr distance is 3.30 Å and K–K 3.82 Å.", "Formation energy: −2.169 eV per atom, from bcc K (space group Im-3m), antiferromagnetic bcc Cr (space group Im-3m) and O₂ molecules.", "Magnetism: no moments survive from a start with parallel spins.", "Band gap (r²SCAN+D4): 3.34 eV, direct, at Γ."]}, "run_times": {"this_calculation": ["The learned potential PET-OMat, first guess at the structure, which DFT may not use (28 atoms): 11 s on 4 vCPUs (AMD EPYC).", "r²SCAN+D4 single point (28 atoms, 24 k-points, spin-polarised): 74 s on 4 vCPUs (Intel Xeon).", "r²SCAN+D4 single point (28 atoms, 90 k-points): 10 s on 16 vCPUs (Intel Xeon).", "r²SCAN+D4 relaxation (28 atoms, 24 k-points, 8 steps): 76 s on 16 vCPUs (AMD EPYC).", "r²SCAN+D4 single point with band energies, 2 runs (28 atoms, 24 k-points): 17 s (bands at 15 k-points) and 24 s (bands at 57 k-points) on 16 vCPUs (AMD EPYC).", "Together these used 40 vCPU-minutes."]}}